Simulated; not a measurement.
{"formula": "Cd(OH)2", "space_group": "P-3m1", "property": "phonon spectrum", "method": {"name": "harmonic phonons by finite displacements in r²SCAN+rVV10", "program": "The DFT code for the forces and phonopy 4.13 for the interpolation, with our own scripts for the force constants and sums", "known_error": "In our tests of r²SCAN on insulators without moments, the highest optical frequency at Γ, without any longitudinal shift, was typically 1.3% from the measured one (91 crystals) and the entropy at 298 K 1.2% (62), with nine in ten within about 6 and 4%, but one soft polar mode was 30% too low."}, "notes": ["The force constants are from frozen waves at 13 distinct wavevectors, on a superlattice that is at least 14 Å across.", "The LO–TO splitting is from Born charges and ε∞ found by perturbation theory with r²SCAN.", "The optical frequencies at Γ are without the shift of the longitudinal modes.", "The sums over the modes are given whether or not the crystal survives to each temperature, and leave out anharmonicity and thermal expansion.", "An instability between the calculated wavevectors could be missed, as could a weak one to a uniform strain.", "The Debye temperature is that of a Debye spectrum with the same mean frequency, and can lie far from the usual one, which rests on the sound waves.", "The dispersion's lines are in the reciprocal axes of the conventional cell, and run from Γ up to the wave that doubles the primitive cell. A point with * is interpolated, which is least sure for the lowest branches, and can make a real mode imaginary. At ζ = 0 the longitudinal modes have their shift for that direction.", "The remaining notes are on the crystal's structure and ground state.", "The gap of an oxide of Zn, Cd, In or tetravalent Sn in r²SCAN+rVV10 is often half the real one."], "values": {"has_imaginary_modes": false, "highest_frequency_cm-1": 3777, "optical_frequencies_at_gamma_cm-1": [250, 250, 263, 263, 285, 396, 424, 424, 797, 797, 3733, 3758], "highest_longitudinal_frequency_at_gamma_cm-1": 3777, "frequencies_at_zone_boundary_cm-1": {"A": [50, 50, 83, 229, 229, 278, 278, 368, 391, 453, 453, 788, 788, 3735, 3775], "L": [69, 74, 158, 252, 272, 301, 302, 358, 364, 388, 614, 841, 844, 3738, 3745], "M": [76, 86, 173, 197, 256, 289, 316, 337, 357, 387, 582, 837, 866, 3738, 3746]}, "dispersion_cm-1": {"(ζ, 0, 0)": {"ζ = 0": [0, 0, 0, 250, 250, 263, 285, 308, 396, 424, 586, 797, 797, 3733, 3758], "ζ = 1/8*": [28, 33, 66, 238, 260, 278, 281, 317, 392, 410, 587, 801, 808, 3734, 3757], "ζ = 1/4": [54, 60, 123, 223, 268, 279, 297, 338, 376, 386, 588, 814, 834, 3735, 3752], "ζ = 3/8*": [70, 79, 161, 206, 259, 287, 311, 347, 352, 385, 586, 829, 857, 3737, 3748], "ζ = 1/2": [76, 86, 173, 197, 256, 289, 316, 337, 357, 387, 582, 837, 866, 3738, 3746]}, "(ζ, ζ, 0)": {"ζ = 0": [0, 0, 0, 250, 250, 263, 285, 308, 396, 424, 586, 797, 797, 3733, 3758], "ζ = 1/6*": [57, 81, 131, 241, 250, 266, 328, 329, 365, 383, 600, 788, 864, 3736, 3750], "ζ = 1/4": [62, 117, 156, 228, 255, 258, 331, 336, 352, 380, 635, 756, 908, 3738, 3745], "ζ = 1/3*": [51, 146, 146, 223, 253, 253, 341, 341, 343, 378, 695, 695, 925, 3741, 3741], "ζ = 1/2": [76, 86, 173, 197, 256, 289, 316, 337, 357, 387, 582, 837, 866, 3738, 3746]}, "(0, 0, ζ)": {"ζ = 0": [0, 0, 0, 250, 250, 263, 263, 367, 396, 424, 424, 797, 797, 3733, 3777], "ζ = 1/8*": [19, 19, 31, 245, 245, 267, 267, 367, 396, 428, 428, 795, 795, 3733, 3776], "ζ = 1/4": [35, 35, 58, 237, 237, 273, 273, 367, 394, 437, 437, 792, 792, 3734, 3776], "ζ = 3/8*": [46, 46, 77, 231, 231, 277, 277, 368, 392, 448, 448, 789, 789, 3735, 3775], "ζ = 1/2": [50, 50, 83, 229, 229, 278, 278, 368, 391, 453, 453, 788, 788, 3735, 3775]}}, "density_of_states": {"bin_width_cm-1": 200, "percent_of_modes": [20, 45, 4, 8, 9, 0, 0, 0, 0, 0, 0, 0, 0, 0, 0, 0, 0, 0, 13]}, "mean_frequency_cm-1": 815, "mean_frequency_by_element_cm-1": {"Cd": 123, "O": 376, "H": 1599}, "debye_temperature_of_the_mean_frequency_K": 1563, "widest_gap_cm-1": 2808, "branch_groups": [{"branches": 3, "range_cm-1": [0, 173], "kinetic_energy_percent": {"Cd": 87, "O": 12}}, {"branches": 10, "range_cm-1": [197, 925], "kinetic_energy_percent": {"O": 55, "H": 41}}, {"branches": 2, "range_cm-1": [3733, 3777], "kinetic_energy_percent": {"H": 94}}], "zero_point_energy_meV_per_atom": 151.5, "vibrational_free_energy_meV_per_atom": {"50 K": 151, "100 K": 149, "200 K": 140, "298 K": 125, "600 K": 46, "1000 K": -106}, "vibrational_entropy_J_per_K_mol_atoms": {"50 K": 1.8, "100 K": 5.1, "200 K": 12.2, "298 K": 18.1, "600 K": 31.0, "1000 K": 41.6}, "isochoric_heat_capacity_J_per_K_mol_atoms": {"50 K": 3.1, "100 K": 7.1, "200 K": 13.3, "298 K": 16.4, "600 K": 19.9, "1000 K": 21.4}, "isochoric_specific_heat_at_298_K_J_per_g_K": 0.56, "mean_on_site_force_constant_N_per_m": {"Cd": 148, "O": 357, "H": 279}, "rms_displacement_along_one_axis_at_298_K_Å": {"Cd": 0.103, "O": 0.107, "H": 0.198}, "rms_displacement_along_one_axis_at_0_K_Å": {"Cd": 0.041, "O": 0.063, "H": 0.156}, "rms_displacement_by_axis_at_298_K_Å": {"Cd": {"c": 0.125, "perpendicular to c": 0.089}, "O": {"c": 0.108, "perpendicular to c": 0.106}, "H": {"c": 0.125, "perpendicular to c": 0.225}}}, "measured": ["Measured: highest zone-centre phonon 3607 cm⁻¹ (powder, infrared absorption).", "Measured: standard entropy 96 J/(mol K) (powder, 298.15 K, National Bureau of Standards Tables value).", "Measured: standard entropy 96.2 J/(mol K) (298.15 K, precipitated).", "Measured: standard entropy 96 J/(mol K) (298 K, precipitate)."], "structure": {"cell": {"a": 3.502, "c": 4.568}, "sites": [["Cd", "1a", 0, 0, 0], ["O", "2d", "1/3", "2/3", 0.2418], ["H", "2d", "1/3", "2/3", 0.4532]], "relaxed_in": "r²SCAN+rVV10", "starting_structure": "a calculated one from the Materials Project"}, "ground_state": {"method": "r²SCAN+rVV10", "program": "dft", "energy_above_hull_meV_per_atom": 0, "magnetic_order": "none"}, "notes_on_the_results": {"notes": ["The zone's boundary is listed only where a wave doubles the cell. The softest mode there has 82% of its kinetic energy on Cd and 18% on O, and moves the atoms mostly perpendicular to c. Cd moves furthest."]}, "run_times": {"this_property": ["r²SCAN+rVV10 single point, 7 runs (5 atoms, 576 k-points): 9 to 18 s each on 4 vCPUs (AMD EPYC), summing to 1.7 min.", "r²SCAN+rVV10 single point, 60 runs: from 6 s (10 atoms, 288 k-points) to 17 s (20 atoms, 144 k-points) on 16 vCPUs, summing to 11 min.", "r²SCAN DFPT permittivity and Born charges with their ground state (5 atoms, 384 k-points, further k-points of its own for the field's response): 26 s on 4 vCPUs (AMD EPYC).", "phonopy, phonon spectrum and thermal properties from given force constants (5 atoms): 3 s on 4 vCPUs (AMD EPYC).", "phonopy, phonon density of states from given force constants (5 atoms): 2 s on 4 vCPUs (AMD EPYC).", "phonopy, phonon dispersion from given force constants (5 atoms): 1 s on 4 vCPUs (AMD EPYC).", "Together these used 3.2 vCPU-hours."]}}